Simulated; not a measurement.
{"formula": "SnGeS4", "space_group": "C2/m", "property": "effective masses", "method": {"name": "r²SCAN+rVV10 without spin–orbit coupling or phonons, as the bare bands' conductivity masses, averaged over each edge's carriers at 300 K", "program": "The DFT code and BoltzTraP2 26.3.1", "known_error": "In our tests against HSE06 with spin–orbit coupling, r²SCAN's mean masses were 8% off for the electrons of 12 semiconductors and 13% off for the holes of nine, which were mostly too light."}, "notes": ["The layers lie in the bc plane.", "A carrier's mass is the harmonic mean over directions.", "The distance to the next band is the least at one k-point, among the states within 0.1 eV of the edge.", "Coordinates of k are in the reciprocal axes of the conventional cell.", "The remaining notes are on the crystal's structure and ground state.", "The gap in r²SCAN+rVV10 is typically 20 to 30% too narrow, by our tests."], "caution": "Some of these results are doubtful; see the notes after them.", "structure": {"cell": {"a": 13.378, "b": 3.539, "c": 6.142, "beta": 117.66}, "sites": [["Sn", "2a", 0, 0, 0], ["Ge", "2d", 0, 0.5, 0.5], ["S", "4i", 0.119, 0, 0.467], ["S", "4i", 0.3789, 0, 0.0609]], "relaxed_in": "r²SCAN+rVV10", "starting_structure": "a calculated one from the Alexandria database"}, "values": {"electron_mass_mₑ": 0.57, "electron_masses_by_direction_mₑ": {"along b": 0.38, "at 12° from c": 0.45, "at 12° from the normal to the bc plane": 2.2}, "electron_mass_within_layers_mₑ": 0.42, "electron_density_of_states_mass_mₑ": 1.8, "effective_density_of_conduction_states_at_300_K_per_cm3": 5.9e+19, "conduction_bottom_at": "near k = (1, 0.47, −0.5)", "distance_to_the_next_conduction_band_eV": 0.25, "hole_mass_mₑ": 0.86, "hole_masses_by_direction_mₑ": {"along b": 0.42, "along c": 1.4, "normal to the bc plane": 2.9}, "hole_mass_within_layers_mₑ": 0.64, "hole_density_of_states_mass_mₑ": 3.3, "effective_density_of_valence_states_at_300_K_per_cm3": 1.5e+20, "valence_top_at": "near k = (0.62, 0, −0.38)", "distance_to_the_next_valence_band_eV": 0.05}, "ground_state": {"method": "r²SCAN+rVV10", "program": "dft", "energy_above_hull_meV_per_atom": 82, "magnetic_order": "none"}, "notes_on_the_results": {"notes": ["HSE06 puts the conduction bottom at Γ, so the electrons' masses may differ from these."]}, "run_times": {"this_property": ["r²SCAN+rVV10 single point with band energies, 2 runs (6 atoms, 64 k-points): 6 s (bands at 2 k-points) and 8 s (bands at 112 k-points) on 4 vCPUs (AMD EPYC).", "r²SCAN+rVV10 single point with band energies, 4 runs (6 atoms, 64 k-points): from 5 s (bands at 260 k-points) to 7 s (bands at 296 k-points) on 16 vCPUs (AMD EPYC), summing to 22 s.", "BoltzTraP2, band interpolation and Boltzmann transport (6 atoms, 5 bands, 628 irreducible k-points): 10 s on 4 vCPUs (AMD EPYC).", "Together these used 7.5 vCPU-minutes."]}}